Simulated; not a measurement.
{"formula": "YAlO3", "space_group": "Pnma", "property": "doping limits", "method": {"name": "r²SCAN supercells of the charged native defects, at one k-point, corrected for their size, and set against HSE06's band edges, with the energies of some that come near setting a limit from a larger supercell of 200 atoms", "program": "VASP 6.6.1, with our DFT code for the band edges and the permittivity, and pydefect 0.10.1 for the correction", "known_error": "Where two crystals' limits differed by 0.75 eV or more, the one with the lower value had reached the higher measured carrier density in 26 of 26 p-type pairs, mostly against three oxides, and 36 of 47 n-type ones, and in wide gaps the limits can be too hopeful by 0.7 eV or more."}, "notes": ["The limits are from vacancies of Y, Al and O; interstitial Y, Al and O; the antisites O on Y, O on Al, Y on O and Al on O. Net charges are in brackets, with any spin. With its electrons paired, each is taken at its usual charges, or, if it has none, at growing charges of both signs, up to one that is too great for it, and beyond 4 only as far as its ions' full charges lead. Unpaired electrons are tried where one of those states has a level for them. A listed state needn't be the defect's stable one anywhere in the gap, and at a high charge may include carriers that the host traps beside it. The supercell has 80 atoms, and its images lie 10.4 Å apart. There, at one mean-value k-point, away from Γ, VASP relaxed 110 defect structures with PBEsol, and then, with r²SCAN, each defect's best at each charge that it held. A relaxation stops, often at its first step in the second functional, once it is predicted to gain under 4 meV more in the first or 8 meV in the second, and that gain is counted. One that runs out of steps may have up to 50 meV left. The size correction (after Kumagai and Oba) uses a static permittivity of 16.2 to 17.6 by axis.", "A limit is the Fermi level at which the first of these native defects costs nothing, and says nothing of whether a dopant dissolves or is shallow.", "The remaining notes are on the crystal's structure and ground state.", "The gap in r²SCAN is typically 20 to 30% too narrow, by our tests."], "caution": "Some of these results are doubtful; see the notes after them.", "structure": {"cell": {"a": 5.326, "b": 7.378, "c": 5.18}, "sites": [["Y", "4c", 0.0528, 0.25, 0.4879], ["Al", "4a", 0, 0, 0], ["O", "4c", 0.4783, 0.25, 0.584], ["O", "8d", 0.2066, 0.5443, 0.7063]], "relaxed_in": "r²SCAN", "starting_structure": "a calculated one from the Materials Project"}, "values": {"host_band_gap_eV": 7.36, "p_type_limit_above_valence_band_eV": 0.87, "n_type_limit_below_conduction_band_eV": 1.7, "growth_for_these_limits": "the best for each doping"}, "ground_state": {"method": "r²SCAN", "program": "our DFT code", "energy_above_hull_meV_per_atom": 0, "magnetic_order": "none"}, "notes_on_the_results": {"notes": ["Aligned by the mean electrostatic potential, HSE06's valence-band top lies 0.82 eV below r²SCAN's, and its conduction-band bottom 0.28 eV above r²SCAN's, whose gap is 6.27 eV with the supercell's settings. The chemical potentials are bounded by the crystal's competing phases, calculated in our DFT code with r²SCAN at 0 K, and by O₂ at 1000 K and 1 bar, with free energies from CODATA and the NIST-JANAF tables. Any lower form of its own formula is ignored.", "With r²SCAN, VASP also relaxed the defects that come within 0.2 eV of setting a limit in a larger supercell, of 200 atoms whose images lie 13.8 Å apart, and corrected them likewise. That changed their energies by −0.12 eV for the O vacancy (2+), −0.06 eV for the Y vacancy (3−) and −0.08 eV for the Al vacancy (3−). The results include those changes, while the structures and the other defects' energies are the first cell's. The first cell alone gave a p-type limit of 0.81 eV and an n-type limit of 1.68 eV. In our tests, doubling the cell once more moved such defects' pinning levels by 0.03 eV on average, either way, and by 0.16 at most.", "p-type limit: 0.87 eV, counted from the valence-band top into the gap. With the Fermi level there, the O vacancy (2+) costs nothing. This is in the growth that favours p-type doping most, with chemical potentials, counted from the elements at 0 K, of −8.05 eV for Y, −6.84 eV for Al and −1.10 eV for O, in equilibrium with O₂ gas at 1000 K and 1 bar and solid Y₃Al₅O₁₂ from the Materials Project.", "In that growth, with the Fermi level at the valence-band top, the formation energies, in the order in which the donors would pin it, are −1.74 eV for the O vacancy (2+), −0.28 eV for Al on O (5+), 0.61 eV for interstitial Al (3+), 3.14 eV for Y on O (5+), 3.08 eV for Al on O (4+, spin 1/2), 4.11 eV for interstitial Y (3+), 5.76 eV for Y on O (4+, spin 1/2), 5.10 eV for Al on O (3+), 1.77 eV for the O vacancy (+, spin 1/2), 5.39 eV for interstitial Al (2+, spin 1/2), 5.93 eV for O on Al (2+, spin 3/2), 9.09 eV for Y on O (3+), 8.27 eV for interstitial Y (2+, spin 1/2), 10.20 eV for Al on O (2+, spin 1/2), 13.33 eV for Y on O (2+, spin 1/2), 6.83 eV for O on Al (+, spin 1), 7.02 eV for O on Y (+, spin 1), 15.32 eV for Al on O (+) and 18.21 eV for Y on O (+, spin 1). Around the O vacancy (2+), its 2 nearest Al (at first 1.90 Å away) move about 0.2 Å outwards, and its nearest Y (at first 2.25 Å away) moves about 0.2 Å outwards.", "n-type limit: 1.70 eV, counted from the conduction-band bottom into the gap. With the Fermi level there, the Y vacancy (3−) costs nothing. This is in the growth that favours n-type doping most, with chemical potentials, counted from the elements at 0 K, of −1.36 eV for Y, −0.19 eV for Al and −5.55 eV for O, in equilibrium with solid Y₂O₃ from the Materials Project and solid YAl₂ from the Materials Project.", "In that growth, with the Fermi level at the conduction-band bottom, the formation energies, in the order in which the acceptors would pin it, are −5.11 eV for the Y vacancy (3−), −4.91 eV for the Al vacancy (3−), −2.56 eV for O on Y (5−), −1.37 eV for O on Al (5−), −0.90 eV for O on Al (6−, spin 1/2), 0.30 eV for O on Y (4−, spin 1/2), 0.59 eV for the Y vacancy (2−, spin 1/2), 1.28 eV for O on Al (4−, spin 1/2), 1.34 eV for interstitial O (2−), 1.72 eV for the Al vacancy (2−, spin 1/2), 2.87 eV for O on Y (3−), 3.44 eV for O on Al (3−), 6.40 eV for Al on O (3−), 7.03 eV for O on Y (2−, spin 1/2), 7.12 eV for Al on O (2−, spin 1/2), 10.85 eV for Y on O (3−), 8.03 eV for O on Al (2−, spin 1/2), 5.09 eV for interstitial O (−, spin 1/2), 10.83 eV for Y on O (2−, spin 1/2), 8.19 eV for Al on O (−), 11.45 eV for Y on O (−), 12.34 eV for O on Y (−) and 13.54 eV for O on Al (−). Where a defect costs more at a greater charge, by these energies it never takes that charge with the Fermi level in the gap. Around the Y vacancy (3−), its 8 nearest O (at first 2.25 to 2.58 Å away) move about 0.15 Å outwards.", "HSE06 often falls short in a gap this wide. DD-RSH-CAM, a hybrid whose exact exchange follows the crystal's screening in r²SCAN, puts the band edges 8.8 eV apart, by our DFT code and without spin–orbit coupling. In oxides that is often 0.5 eV or more too wide. With its edges in place of HSE06's, the same defects would give a p-type limit of 1.83 eV and an n-type limit of 2.23 eV. In our tests on four oxides and nitrides, published n-type limits lay within about 0.2 eV of DD-RSH-CAM's, and three p-type ones between the two hybrids'.", "O on Y (3+), O on Y (2+) and O on Al (3+) are left out, since each doesn't hold that charge here, and takes electrons from the valence band or from distant atoms. Whether a defect holds a charge was tested only in PBEsol or r²SCAN, so a state that is left out might be held with the Fermi level between r²SCAN's band edge and HSE06's. A hole or an electron in a wide orbital that is made of a band's own states is taken to move with that band's edge from r²SCAN to HSE06. The formation energies above include that change, which is 0.82 eV for O on Y (+, spin 1) and 0.82 eV for the Al vacancy (2−, spin 1/2)."]}, "run_times": {"this_property": ["Our DFT code, r²SCAN single point (20 atoms, 54 k-points): 7 s on 4 vCPUs (Intel Xeon 6975P-C).", "Our DFT code, HSE06 single point with band energies (20 atoms, 24 k-points, bands at 6 k-points): 25 s on 16 vCPUs (Intel Xeon 6975P-C).", "Our DFT code, r²SCAN single point with band energies (20 atoms, 96 k-points, bands at 4 k-points): 18 s on 4 vCPUs (Intel Xeon Platinum 8488C).", "Our DFT code, r²SCAN DFPT Γ-point phonons, permittivity and Born charges with their ground state (20 atoms, 54 k-points, further k-points of its own for the field's response): 4 s on one H100 GPU.", "pydefect, finite-size charge corrections, 160 runs: 2 to 4 s each on 4 vCPUs (AMD EPYC), summing to 7.0 min.", "Our DFT code, r²SCAN DFPT permittivity and Born charges with their ground state (20 atoms, 54 k-points, further k-points of its own for the field's response): 7 s on 16 vCPUs (AMD EPYC).", "Our DFT code, RPA@r²SCAN dielectric matrix at one q-point with its ground state (20 atoms, 4 k-points, 849 empty bands, 150 eV screening cutoff): 30 s on 16 vCPUs (Intel Xeon).", "Our DFT code, DD-RSH-CAM single point (20 atoms, 24 k-points): 16 s on 16 vCPUs (AMD EPYC).", "Our DFT code, DD-RSH-CAM's screened stand-in single point with band energies (20 atoms, 24 k-points, bands at 6 k-points): 65 s on 16 vCPUs (AMD EPYC).", "Its runs, timed or not, include those on the perfect crystal, and any on an element, but not those behind its hull of competing phases."]}}